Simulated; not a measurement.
{"formula": "CaCuAgGe2", "space_group": "I-4m2", "property": "electric field gradients and quadrupole couplings", "method": {"name": "r²SCAN", "program": "dft", "known_error": "In our tests on 74 crystals, 83 quadrupole couplings of various elements lay typically 10% from the measured ones, and within 25% four times in five, though small ones can be far off."}, "caution": "Some of these results are doubtful; see the notes after them.", "structure": {"cell": {"a": 4.228, "c": 10.549}, "sites": [["Ca", "2a", 0, 0, 0], ["Cu", "2c", 0, 0.5, 0.25], ["Ag", "2d", 0, 0.5, 0.75], ["Ge", "4e", 0, 0, 0.3848]], "relaxed_in": "r²SCAN", "starting_structure": "a calculated one from the Open Quantum Materials Database"}, "values": {"sites": null}, "ground_state": {"method": "r²SCAN", "program": "dft", "energy_above_hull_meV_per_atom": 45, "magnetic_order": "none"}, "notes_on_the_results": {"notes": ["The gradients are for atoms at rest. Vzz is the tensor's principal value of largest size, in 10²¹ V/m², and η its asymmetry. C_Q is the size of eQVzz/h, for ⁶³Cu, which has spin 3/2 and Q = −220 mb (Stone, IAEA, INDC(NDS)-0833, 2021). None is given as a value, since a gradient at Cu didn't settle.", "The gradient at Cu didn't settle, since its Vzz of about −0.12 changes by 0.07 on a coarser mesh of k-points.", "Vzz at other sites: Ca +0.58, Ag −0.60, Ge +2.72.", "At another element's site that isn't called unsure, a coarser mesh of k-points may change the gradient by up to a quarter, or by 0.04 × 10²¹ V/m² where it is small."]}, "run_times": {"this_property": ["r²SCAN single point with electric field gradients, 2 runs (5 atoms): 28 s (1,944 k-points) and 51 s (4,608 k-points) on 4 vCPUs (AMD EPYC)."]}}